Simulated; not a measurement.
{"formula": "ReO2", "space_group": "Pbcn", "property": "band gap", "method": {"name": "HSE06, without phonons or spin–orbit coupling", "program": "dft", "known_error": "In our one test on a magnet of a 4d or 5d metal HSE06's gap was about 2 eV wider than the measured one, and in 44 magnetic insulators of 3d metals it missed by 0.7 eV on average."}, "notes": ["HSE06's band edges were sought on its k-mesh, at points where the ground state's bands lie at or near their edges, and where its own levels pointed to a narrower gap. So a place that symmetry doesn't fix is usually taken from those bands, and is only rough.", "Spin–orbit coupling, which is left out, may change this gap.", "An atomic sphere holds only a third to three quarters of a 4d or 5d ion's spin.", "Coordinates of k are in the reciprocal axes of the conventional cell.", "The remaining notes are on the crystal's structure and ground state.", "The magnetic orders were compared without spin–orbit coupling, which is strong on Re, and can change which is lowest.", "r²SCAN can choose the wrong magnetic order, or give one to a crystal that really has none."], "caution": "Some of these results are doubtful; see the notes after them.", "structure": {"cell": {"a": 4.831, "b": 5.659, "c": 4.564}, "sites": [["Re", "4c", 0, 0.1069, 0.25], ["O", "8d", 0.2584, 0.1396, 0.5907]], "relaxed_in": "r²SCAN", "starting_structure": "a measured one from the Crystallography Open Database"}, "values": {"band_gap_eV": 1.08, "gap_type": "indirect", "valence_top_at": "zone-boundary point k = (0.5, 0.5, 0.5)", "conduction_bottom_at": "Γ", "least_direct_gap_eV": 1.49, "least_direct_gap_at": "near k = (0.28, 0.12, 0)", "band_gap_with_spin_orbit_eV": null, "sizes_of_the_largest_moments_within_atomic_spheres_μB": {"Re": 0.5}}, "ground_state": {"method": "r²SCAN", "program": "dft", "energy_above_hull_meV_per_atom": 0, "band_gap_eV": 0.18, "band_gap_with_spin_orbit_eV": 0.1, "magnetic_order": "antiferromagnetic"}, "notes_on_the_results": {"notes": ["HSE06 can hold up moments and open a false gap in a compound of a 4d or 5d metal that is really a metal, as many ruthenates and molybdates are.", "HSE06 with spin–orbit coupling isn't set up here for magnets. The change that the coupling makes in r²SCAN would leave a gap of 1.01 eV, but what it does to this partly filled shell there needn't hold in HSE06."]}, "run_times": {"this_property": ["HSE06 single point with band energies, 4 runs (12 atoms, 64 k-points, spin-polarised): from 56 s (bands at 16 k-points) to 64 s (bands at 17 k-points) on 16 vCPUs (AMD EPYC), summing to 4.1 min."]}}